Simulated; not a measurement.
{"formula": "SrAu3Ge", "space_group": "P4/nmm", "property": "barrier to an atom's migration", "of": {"atom": "Sr", "mechanism": "vacancy", "path": "the easiest that leads in all three directions"}, "method": {"name": "r²SCAN in a supercell, on paths from nudged elastic bands in the learned potential PET-MAD", "program": "The DFT code, with UPET 0.3.1 and ASE 3.30 for the paths", "known_error": ""}, "notes": ["The barrier is the least energy, above the lowest form of one isolated vacancy, at which the hops that were found join into one network in three directions. The energy to make the vacancy, its binding to other defects, and zero-point motion are left out.", "The supercell has 80 atoms and repeats every 12.6 Å, with the crystal's lattice held. The vacancy is neutral, since the crystal is a metal.", "The potential's own figures and the size corrections come from structures that the learned potential PET-MAD relaxed and DFT didn't. The potential was trained on r²SCAN.", "Each energy has its own size correction, for the strain between the defect and its periodic copies, which the potential finds in a cell of 320 atoms.", "The search follows a limited number of forms and hops, and can miss a lower path.", "Fixed settings of the search for hops, unless a run says otherwise: BFGS relaxes the defect's forms to 0.015 eV/Å or for 150 steps, whichever comes first. Each hop is first relaxed halfway along, in up to 5 of the roomiest ways past the atoms in between. Only hops that may bear on a barrier, and a few more, get a band, by one of those ways. Another way gets one only if its middle lies below that band's top, so a lower way can be missed. A band starts with 5 to 9 images between its ends, and has springs of 1 eV/Å² and the improved tangent. FIRE moves it to 0.3 eV/Å or for 25 steps, and then, with its top image climbing and looser limits for the others, to 0.04 eV/Å or for 80 steps. A band that passes a resting place is split there. A top image that hasn't settled is then moved on its own, by BFGS. A hop is given up if its ends relax to other places, if over 0.12 eV/Å is left on its top image, or if an atom jumps over 2.2 Å between images. In a larger cell BFGS relaxes each form and saddle to 0.01 eV/Å or for 110 steps, with a saddle kept from moving along its unstable mode, or along its band if none is found. It counts as lost there if its fastest atom's distance to one of its 4 nearest neighbours changes by over 0.3 Å. Any band still running 120 minutes into the search is stopped, and so is any relaxation at 180 minutes.", "Fixed settings of the denser bands in PET-MAD: up to 12 hops that still have no saddle, and may decide the easiest path or the barrier that was asked for, get such bands from two starts, and keep the lower. Those have 7 to 35 images between their ends, whatever number the run has set, and springs of 5 eV/Å². FIRE moves them whole for up to 250 steps, and only then do their top images climb, by BFGS. They are given up 220 minutes into the search, and in this potential the search's other two limits on time are 180 minutes longer than usual.", "Fixed settings of DFT's correction of a hop: it takes up to 10 quasi-Newton steps, which start from the potential's force constants and move no atom over 0.2 Å. They end once the next is predicted to change the energy by under 0.02 eV, or 0.06 after the last that is allowed, and that change is added. A saddle whose first forces reach 0.15 eV/Å (rms) is also tested by a step off it, if any step is left.", "The values leave out spin–orbit coupling."], "structure": {"origin_choice": 2, "cell": {"a": 6.306, "c": 5.568}, "sites": [["Sr", "2a", 0.75, 0.25, 0], ["Au", "2c", 0.25, 0.25, 0.1756], ["Au", "4e", 0, 0, 0.5], ["Ge", "2c", 0.25, 0.25, 0.7309]], "relaxed_in": "r²SCAN", "starting_structure": "a measured one from the Crystallography Open Database"}, "values": {"barrier_in_all_three_directions_eV": 1.94, "hops_calculated_in_DFT": [{"between": "two Sr sites", "length_Å": 4.46, "direction": "along ⟨110⟩", "saddle_above_the_lowest_form_eV": 1.94}], "neighbours_of_the_moving_atom": {"at_the_limiting_saddle": "4 Au at 2.93 to 3.08 Å and 2 Ge at 3.04 Å", "nearest_other_atom_there": "Au at 3.95 Å", "nearest_Au_there_had_they_not_moved": "2.41 to 2.84 Å", "nearest_Au_when_it_is_on_its_lattice_site": "12 at 3.30 to 3.57 Å"}, "size_correction_in_the_barrier_eV": -0.02, "by_the_learned_potential_alone": {"barrier_in_all_three_directions_eV": 2.18, "energies_along_the_limiting_hop_without_size_correction_eV": [0.0, 0.33, 1.02, 1.81, 2.2, 1.81, 1.02, 0.32, 0.0], "limiting_hop_bows_by_Å": 0.0}}, "ground_state": {"method": "r²SCAN", "program": "dft", "energy_above_hull_meV_per_atom": 0, "magnetic_order": "none"}, "notes_on_the_results": {"notes": ["For the vacancy, DFT's energy is that of a structure which the potential relaxed and DFT didn't, since DFT's forces on it were already small. The path also needs 1 other kind of hop, with a lower saddle, which this calculation left to the potential. Only hops between Sr's own sites were tried, though in an alloy a path through another element's may be lower.", "On the potential's vacancy and saddle, r²SCAN found forces of 0.05 eV/Å (rms). Relaxing the saddle in r²SCAN moved atoms by up to 0.09 Å. That took 1 step for the saddle.", "Of 4 candidate hops, the potential has a finished band for 2. The search dropped 1 of the 4 beforehand, for lying over about 5 eV halfway or for sliding to another resting place. With no correction for the cell's size, it has the limiting hop's top at 2.20 eV. The lowest hop that this calculation left to the potential is one of 5.57 Å along c, with its top at 1.41 eV. Those with no finished band include one of 7.13 Å along ⟨112⟩, whose roughly relaxed middle lies at 3.54 eV.", "The easiest path, which crosses the crystal along c, takes 1.38 eV, by a calculation that rests partly on structures which only the potential relaxed.", "In the supercell the potential has 1.41 eV for the saddle that limits its own easiest path, and on the same structures, with no atom moved, a second potential, PET-OMat, has 1.36 eV."]}, "run_times": {"this_property": ["The learned potential PET-MAD, relaxations and nudged elastic bands for a vacancy's hops, then single points of the smaller cell in PET-OMat (79 atoms, at least 2 paths, minima and saddles relaxed again with 319 atoms): 3.3 min on 16 vCPUs (AMD EPYC).", "The learned potential PET-MAD, finite-difference Hessian to precondition DFT's steps, 2 runs (79 atoms): 81 s to 1.7 min each on 4 vCPUs (AMD EPYC).", "r²SCAN single point, 3 runs (79 atoms, 32 k-points): 72 s to 2.7 min each on 16 vCPUs (AMD EPYC), summing to 6.2 min.", "Together these used 2.7 vCPU-hours."]}}